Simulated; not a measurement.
{"formula": "CaZrV2O8", "space_group": "I-4m2", "property": "point defect", "of": {"defect": "F on O's site", "site": ["O", "8i", 0.3219, 0, 0.0612]}, "method": {"name": "r²SCAN supercell at one k-point, searched from several starting structures in PBEsol, corrected for its size, and set against HSE06's band edges", "program": "VASP 6.6.1, with our DFT code for the band edges and the permittivity, and pydefect 0.10.1 for the correction"}, "notes": ["Only the nearest neighbours are listed, so longer bonds may be left out. In such a compound of V, HSE06's gap may be too wide as well as too narrow, and the levels' depths err with it. The edges' error also passes into the formation energies of charged states, and of those with a shallow or localised carrier.", "The remaining notes are on the crystal's structure and ground state.", "In our tests on thirteen oxides of pentavalent V, the gap in r²SCAN was from 13% narrower than the measured one to 30% wider, and more often wider."], "caution": "Some of these results are doubtful; see the notes after them.", "values": {"host_band_gap_eV": 3.98, "stable_charges": [1, 0], "further_charges_may_be_stable": true, "transition_levels": [{"charges": "+1/0", "above_valence_band_eV": 3.02, "below_conduction_band_eV": 0.96, "kind": "electron localised at the defect"}], "formation_energy_with_fermi_level_at_valence_band_top_eV": {"+1": -2.1, "0": 0.92}, "formation_energy_with_fermi_level_in_mid_gap_eV": -0.11, "growth_for_these_energies": {"favours_the_defect": "most", "chemical_potentials_from_elements_at_0_K_eV": {"F": -3.41, "O": -1.94}, "in_equilibrium_with": ["solid ZrO₂ from the Materials Project", "solid CaF₂ from the Materials Project", "solid V₆O₁₁F from the Materials Project"]}, "unpaired_electrons": {"+1": 0, "0": 1}, "capture_of_a_carrier": {"charge_before": 0, "captures": "hole", "zero_phonon_line_eV": 3.02, "relaxation_energy_eV": 0.99, "mean_phonon_energy_meV": 74, "huang_rhys_factor": 13.2, "classical_barrier_to_nonradiative_capture_eV": 1.05, "emission_peak_if_radiative_eV": 2.04, "emission_width_at_300_K_eV": 0.67}}, "structure": {"cell": {"a": 7.011, "c": 6.143}, "sites": [["Ca", "2a", 0, 0, 0], ["Zr", "2c", 0, 0.5, 0.25], ["V", "2b", 0, 0, 0.5], ["V", "2d", 0, 0.5, 0.75], ["O", "8i", 0.1964, 0, 0.6649], ["O", "8i", 0.3219, 0, 0.0612]], "relaxed_in": "r²SCAN", "starting_structure": "a calculated one from the Materials Project"}, "ground_state": {"method": "r²SCAN", "program": "our DFT code", "energy_above_hull_meV_per_atom": 0, "magnetic_order": "none"}, "notes_on_the_results": {"notes": ["Charges from +1 to −1 were calculated, in a supercell of 72 atoms whose images lie 9.9 Å apart. There, at one mean-value k-point, away from Γ, VASP relaxed ten defect structures with PBEsol, and then, with r²SCAN, the best at each charge that the defect held. A relaxation stops, often at its first step in the second functional, once it is predicted to gain under 4 meV more in the first or 8 meV in the second, and that gain is counted. One that runs out of steps may have up to 50 meV left. The size correction (after Kumagai and Oba) uses a static permittivity of 13 to 21 by axis. Of two sites it is on the one that is lowest at a charge of +1, by 0.21 eV in PBEsol. Its other charges were started only there, and on another site its levels may differ.", "Aligned by the mean electrostatic potential, HSE06's valence-band top lies 0.67 eV below r²SCAN's, and its conduction-band bottom 0.45 eV above r²SCAN's, whose gap is 2.86 eV with the supercell's settings. Unless it is said below, a deep level stays put while those edges move, so its depth changes by that edge's shift.", "At the level (+1/0) the electron is localised on a single V (one with 1 F and 3 O neighbours). Its energy is taken from the orbital that it fills, in the distorted cell with that orbital empty, since r²SCAN would spread it out, and moves with the conduction-band bottom from r²SCAN to HSE06. It isn't known whether the defect can turn negative, since no starting structure put a second electron into the first one's distortion.", "At a charge of +1, it has 1 V at 1.82 Å and 1 Ca at 2.28 Å, where O had 1 V at 1.70 Å, 1 Zr at 2.28 Å and 1 Ca at 2.29 Å (of which 1 Zr is now 2.54 Å away). At a charge of 0 the defect has the localised electron. 80% of its orbital is on one V, with 7% on one O nearby. The V's 3 bonds to O, of 1.67 Å, lengthen by between 0.03 and 0.11 Å, and its bond to F, of 1.82 Å, lengthens by 0.06 Å.", "At a charge of 0 the defect can capture a hole from the valence-band top, which frees 3.02 eV. The atoms then move, by 1.8 amu^½ Å in mass-weighted distance, and give 0.99 eV to phonons, so the emission peaks at 2.04 eV. Of that relaxation, 0.31 eV is the correction for the cell's size, mostly for the ions' polarisation beyond it. The motion and its forces are only those within the cell. By the forces that set off that motion, the phonons' mean energy is 74 meV, and so the Huang–Rhys factor is 13. That makes the band 0.64 eV wide at half its height in the cold, and 0.67 eV at 300 K. The two states' parabolas cross 1.1 eV up, which is the classical barrier to capture without light. Any error in HSE06's gap passes into these energies. Stiff modes rule the phonons' mean energy, so the Huang–Rhys factor is a lower bound. The hole is taken from its band's edge, though by this method it first traps itself in this crystal, by 0.35 eV, which would lower the zero-phonon line by as much. In our tests in GaN, this method's emission peaks were 0.15 to 0.9 eV too low.", "At a charge of −1 the extra electrons spread widely from each of the search's usual starting structures that settled in PBEsol, whose conduction band lies too low. So three distorted starting structures were relaxed again at a k-point where that band lies 0.29 eV higher. None gave a settled structure with those electrons localised in the gap. A DX centre isn't ruled out.", "F₂ and O₂ are taken as no richer than at 1000 K and 1 bar, and all else is at 0 K. With the Fermi level less than 2.10 eV above the valence-band top its energy is below zero, so it would form until it had pushed the Fermi level back."], "on_the_method": {"known_error": "Twenty donors' levels were 0.15 eV from measured ones on average, but the seven deeper than 0.1 eV were 0.4 off and the worst 1.4; formation energies were 0.5 eV off for Schottky and Frenkel pairs, nearly all in halides, and a like calculation of neutral oxygen vacancies was 0.8 eV off."}}, "run_times": {"this_property": ["Our DFT code, r²SCAN single point (12 atoms, 4×4×4 k-mesh): 4 s on 4 vCPUs (AMD EPYC 9R45).", "Our DFT code, HSE06 single point with band energies (12 atoms, 4×4×4 k-mesh, bands at 1 k-point): 28 s on 16 vCPUs (AMD EPYC).", "Our DFT code, r²SCAN single point with band energies (12 atoms, 5×5×5 k-mesh, bands at 4 k-points): 8 s on 4 vCPUs (AMD EPYC).", "Our DFT code, r²SCAN DFPT Γ-point phonons, permittivity and Born charges with their ground state (12 atoms, 5×5×5 k-mesh, further k-points of its own for the field's response): 1.8 min on 4 vCPUs (Intel Xeon Platinum 8488C).", "pydefect, finite-size charge corrections, 12 runs: 2 to 4 s each on 4 vCPUs (AMD EPYC), summing to 32 s.", "Its runs, timed or not, include those on the perfect crystal, and any on an element, but not those behind its hull of competing phases."]}}